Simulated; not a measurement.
{"material": "amorphous Sc₀.₈Dy₀.₂O₀.₉₁N₀.₃₉ on GaN", "family": "amorphous insulators on GaN and silicon carbide", "design": {"channel": "GaN", "host": "Sc", "guest": "Dy", "share": 0.2, "nitrogen": 0.3}, "what": "one cell of amorphous Sc₀.₈Dy₀.₂O₀.₉₁N₀.₃₉", "formula": "Dy9Sc37N18O42", "method": "Quenched from the melt with the learned potential PET-MAD, which also gave the vibrations, and relaxed with its cell in r²SCAN (our DFT code). The gap with vibrations is from one snapshot, so its difference from the gap at rest is noisy. A gap is at Γ. It passes over one filled level for every 20 anions, and up to as many empty ones that are spread over fewer than ten atoms. The optical permittivity is from r²SCAN in VASP.", "check_against_measurements": {"summary": "Barriers for holes were compared with 18 photoemission values from three groups, mostly of simple oxides on GaN. A change of insulator within one group's values was 0.63 eV off, against 1.03 eV for predicting no change, but among the metal oxides alone it was hardly better than predicting no change. Barriers for electrons failed the same check (1.6 eV off, no better than no change), and oxynitrides, the interface's own dipole and the other properties are unchecked.", "properties": {"barrier for holes": {"bar": "missed, with an error in a change of 0.63 eV, where 0.5 was allowed and predicting no change gives 1.03", "least_change_taken_as_resolved": "0.65 eV"}}, "failed": {"barrier for electrons": "an error in a change of 1.63 eV, against a bar of 0.50 and 1.60 for predicting no change"}}, "known_limit": "Against 12 measured cases on GaN and SiC, ten of this method's conduction edges were within about 0.8 eV, as often high as low. MgO's was about 3 eV too low, and that of an oxide of Al and Ti 1.5 eV too high. So a change in the barrier for electrons between insulators was no better than predicting none. Where our DFT code holds a lanthanide's 4f shell in the core, it uses pslibrary's PAW files with an added f projector. That projector was set by agreement with VASP, so a repeat in VASP isn't wholly independent.", "caveats": ["The learned potential treated Dy as Y. DFT has Dy with its 4f shell in the core, so the edges leave out any 4f levels.", "By our own rule, a cell is partly crystallised if its cations' strongest Bragg peak is over half a perfect crystal's. Glassy ones have 0.15 to 0.4 of it, and some lie between.", "The hybrid's gaps of these glasses can miss those of real films by about 2 eV either way. Silica's is 9.9 eV against a measured 8.9 (Afanas'ev and Stesmans, 2000), and MgO's barriers on GaN are 2.3 eV for holes and 0.1 for electrons, against a measured 1.2 and 2.8 (Supardan and colleagues, 2019)."], "quench_ps": 13.8, "partly_crystallised": false, "gap_ev": {"r2scan": 3.09, "hse06": 3.92, "dielectric_dependent_pbe0": 4.297, "dielectric_dependent_pbe0_with_vibrations": 4.149}, "cations": {"Dy": {"anions_around": 6.222, "median_bond_angstrom": 2.293}, "Sc": {"anions_around": 5.459, "median_bond_angstrom": 2.126}}, "largest_force_left_ev_angstrom": 0.034, "structure_from_learned_potential": {"lattice_angstrom": [[11.275, 0.0, 0.0], [0.0, 11.275, 0.0], [0.0, 0.0, 11.275]], "sites_fractional": [["O", 0.9713, 0.5783, 0.1417], ["O", 0.1476, 0.4866, 0.5493], ["O", 0.4682, 0.1318, 0.5076], ["Sc", 0.825, 0.8709, 0.5611], ["N", 0.8802, 0.278, 0.3349], ["O", 0.5231, 0.4495, 0.9524], ["Sc", 0.9564, 0.4255, 0.2386], ["Sc", 0.815, 0.5761, 0.7189], ["Sc", 0.3405, 0.0431, 0.4056], ["O", 0.1997, 0.4626, 0.7808], ["Sc", 0.7819, 0.2144, 0.1935], ["O", 0.7261, 0.6137, 0.114], ["N", 0.6589, 0.4977, 0.3656], ["Sc", 0.266, 0.9618, 0.1424], ["Sc", 0.3848, 0.6597, 0.1168], ["O", 0.5966, 0.177, 0.9701], ["Sc", 0.7442, 0.9282, 0.2955], ["Sc", 0.3833, 0.8402, 0.6649], ["O", 0.2139, 0.2378, 0.6153], ["O", 0.1361, 0.081, 0.0987], ["Dy", 0.6189, 0.4529, 0.1328], ["Sc", 0.2994, 0.5644, 0.6416], ["Sc", 0.5309, 0.2509, 0.3818], ["Sc", 0.6555, 0.2981, 0.8323], ["N", 0.1183, 0.3523, 0.2608], ["N", 0.0595, 0.7337, 0.931], ["Sc", 0.0887, 0.6019, 0.8138], ["O", 0.2544, 0.639, 0.2427], ["O", 0.8194, 0.3864, 0.0885], ["N", 0.4152, 0.6609, 0.5121], ["Dy", 0.9161, 0.8275, 0.8352], ["O", 0.6163, 0.9175, 0.9199], ["O", 0.9794, 0.6876, 0.6771], ["O", 0.4198, 0.1519, 0.2776], ["Sc", 0.924, 0.297, 0.9525], ["N", 0.2309, 0.7194, 0.7233], ["Dy", 0.2829, 0.7587, 0.3986], ["N", 0.5491, 0.8949, 0.61], ["O", 0.6998, 0.2359, 0.4913], ["Dy", 0.0481, 0.3515, 0.7008], ["N", 0.1665, 0.1235, 0.3926], ["O", 0.4509, 0.5159, 0.2106], ["O", 0.5242, 0.7474, 0.0662], ["Sc", 0.113, 0.8264, 0.6184], ["Sc", 0.5837, 0.7515, 0.5034], ["Dy", 0.2082, 0.3254, 0.4405], ["Dy", 0.1137, 0.7002, 0.114], ["N", 0.7886, 0.9633, 0.7254], ["O", 0.9275, 0.1737, 0.0989], ["N", 0.2583, 0.9225, 0.5397], ["Sc", 0.136, 0.0769, 0.5695], ["O", 0.8864, 0.986, 0.9456], ["Sc", 0.2101, 0.1684, 0.9544], ["Sc", 0.0057, 0.5878, 0.5139], ["O", 0.063, 0.2162, 0.8576], ["O", 0.2847, 0.8082, 0.0366], ["Sc", 0.8671, 0.5642, 0.996], ["Sc", 0.6494, 0.8212, 0.7513], ["N", 0.7676, 0.6914, 0.8802], ["O", 0.9735, 0.1799, 0.6094], ["O", 0.6086, 0.2786, 0.2116], ["O", 0.8695, 0.8055, 0.3883], ["Sc", 0.4478, 0.8633, 0.9534], ["Dy", 0.4105, 0.2731, 0.6452], ["O", 0.7453, 0.0033, 0.4659], ["O", 0.2824, 0.5516, 0.0177], ["O", 0.6368, 0.7896, 0.3377], ["O", 0.2616, 0.3136, 0.0288], ["Sc", 0.7297, 0.0561, 0.8868], ["O", 0.4237, 0.4645, 0.732], ["Dy", 0.7777, 0.6544, 0.297], ["Sc", 0.0188, 0.8913, 0.3648], ["N", 0.9514, 0.4722, 0.8597], ["Sc", 0.7846, 0.4, 0.4553], ["O", 0.4935, 0.7324, 0.8053], ["O", 0.6797, 0.0585, 0.1937], ["O", 0.3439, 0.9055, 0.2908], ["Sc", 0.4585, 0.1032, 0.8655], ["Sc", 0.0611, 0.1778, 0.2485], ["O", 0.3584, 0.9415, 0.8125], ["N", 0.3905, 0.0373, 0.0315], ["Sc", 0.6172, 0.0682, 0.5923], ["N", 0.5661, 0.1744, 0.7331], ["Sc", 0.5235, 0.1246, 0.1337], ["O", 0.6808, 0.461, 0.7514], ["O", 0.8985, 0.4592, 0.5984], ["O", 0.3408, 0.2303, 0.8331], ["O", 0.921, 0.0338, 0.2918], ["O", 0.9118, 0.5305, 0.3757], ["Sc", 0.1964, 0.8446, 0.8622], ["Sc", 0.6969, 0.7745, 0.0331], ["Sc", 0.4815, 0.5227, 0.3936], ["Sc", 0.9475, 0.0886, 0.7668], ["O", 0.0864, 0.8725, 0.1954], ["Dy", 0.2733, 0.4294, 0.1744], ["N", 0.8157, 0.2141, 0.8412], ["Sc", 0.9529, 0.9846, 0.1084], ["O", 0.8176, 0.8495, 0.145], ["N", 0.403, 0.3693, 0.449], ["O", 0.9918, 0.9537, 0.5306], ["Sc", 0.8642, 0.1423, 0.4609], ["Sc", 0.3315, 0.4161, 0.8954], ["O", 0.0968, 0.7367, 0.4519], ["Sc", 0.5534, 0.5611, 0.8164], ["N", 0.7289, 0.7136, 0.6148], ["N", 0.0791, 0.9485, 0.7632]]}, "structure_after_r2scan": {"lattice_angstrom": [[11.253, -0.226, -0.068], [-0.226, 11.011, 0.282], [-0.068, 0.282, 11.397]], "sites_fractional": [["O", 0.9802, 0.5839, 0.1477], ["O", 0.1264, 0.4997, 0.5614], ["O", 0.4833, 0.174, 0.4712], ["Sc", 0.8198, 0.843, 0.573], ["N", 0.8918, 0.252, 0.3269], ["O", 0.4881, 0.5168, 0.9569], ["Sc", 0.9561, 0.4227, 0.2359], ["Sc", 0.8114, 0.5674, 0.7421], ["Sc", 0.3385, 0.0878, 0.3901], ["O", 0.1995, 0.4735, 0.7829], ["Sc", 0.7846, 0.207, 0.1927], ["O", 0.7317, 0.5851, 0.1245], ["N", 0.6422, 0.4583, 0.4092], ["Sc", 0.2664, 0.9567, 0.1332], ["Sc", 0.4253, 0.6314, 0.0962], ["O", 0.5975, 0.2189, 0.9658], ["Sc", 0.6856, 0.902, 0.2868], ["Sc", 0.3755, 0.8638, 0.6582], ["O", 0.2192, 0.2571, 0.6134], ["O", 0.1292, 0.0707, 0.0935], ["Dy", 0.629, 0.4276, 0.0641], ["Sc", 0.2854, 0.5815, 0.6356], ["Sc", 0.5246, 0.3195, 0.3504], ["Sc", 0.6787, 0.2807, 0.804], ["N", 0.1192, 0.3607, 0.247], ["N", 0.0689, 0.7258, 0.9372], ["Sc", 0.0864, 0.6071, 0.8108], ["O", 0.3278, 0.6544, 0.2537], ["O", 0.8391, 0.3716, 0.0849], ["N", 0.3958, 0.6853, 0.515], ["Dy", 0.919, 0.8261, 0.8451], ["O", 0.6024, 0.9734, 0.8959], ["O", 0.9616, 0.698, 0.6798], ["O", 0.3972, 0.2126, 0.2417], ["Sc", 0.9364, 0.2829, 0.9501], ["N", 0.2254, 0.7329, 0.7205], ["Dy", 0.2769, 0.792, 0.386], ["N", 0.5499, 0.9082, 0.6085], ["O", 0.7505, 0.1974, 0.5208], ["Dy", 0.0514, 0.3552, 0.7015], ["N", 0.1681, 0.1504, 0.3976], ["O", 0.4865, 0.4879, 0.1979], ["O", 0.5513, 0.773, 0.0762], ["Sc", 0.106, 0.8358, 0.6123], ["Sc", 0.5696, 0.7494, 0.5263], ["Dy", 0.1815, 0.3568, 0.4387], ["Dy", 0.1495, 0.6734, 0.1128], ["N", 0.8092, 0.9443, 0.7166], ["O", 0.895, 0.1362, 0.0769], ["N", 0.2605, 0.9452, 0.5331], ["Sc", 0.1478, 0.0925, 0.5727], ["O", 0.8455, 0.9151, 0.9965], ["Sc", 0.2217, 0.1633, 0.9391], ["Sc", 0.9772, 0.5956, 0.5158], ["O", 0.067, 0.2141, 0.8521], ["O", 0.2969, 0.8096, 0.0305], ["Sc", 0.8869, 0.5572, 0.001], ["Sc", 0.6429, 0.8539, 0.7596], ["N", 0.7823, 0.6825, 0.9012], ["O", 0.9855, 0.1798, 0.5993], ["O", 0.6227, 0.2797, 0.2011], ["O", 0.8624, 0.7254, 0.4426], ["Sc", 0.4568, 0.8736, 0.9555], ["Dy", 0.4114, 0.3054, 0.63], ["O", 0.7445, 0.9625, 0.4388], ["O", 0.2749, 0.5422, 0.0412], ["O", 0.6038, 0.7415, 0.3505], ["O", 0.2615, 0.3068, 0.0181], ["Sc", 0.7419, 0.0643, 0.9707], ["O", 0.4239, 0.4858, 0.7182], ["Dy", 0.7514, 0.617, 0.3151], ["Sc", 0.9803, 0.8444, 0.3559], ["N", 0.954, 0.4666, 0.858], ["Sc", 0.7937, 0.3702, 0.4697], ["O", 0.4914, 0.7545, 0.8247], ["O", 0.6645, 0.0437, 0.1619], ["O", 0.3578, 0.9511, 0.2834], ["Sc", 0.4666, 0.1133, 0.8499], ["Sc", 0.068, 0.1754, 0.2531], ["O", 0.3575, 0.9576, 0.807], ["N", 0.3827, 0.0543, 0.0204], ["Sc", 0.6106, 0.0898, 0.5714], ["N", 0.5574, 0.1912, 0.7067], ["Sc", 0.5092, 0.1407, 0.1247], ["O", 0.6798, 0.4583, 0.8222], ["O", 0.8787, 0.4547, 0.6125], ["O", 0.3486, 0.2478, 0.8232], ["O", 0.9487, 0.0177, 0.2848], ["O", 0.9063, 0.5023, 0.3807], ["Sc", 0.2018, 0.8508, 0.8585], ["Sc", 0.7268, 0.7584, 0.0515], ["Sc", 0.4525, 0.5668, 0.3711], ["Sc", 0.9374, 0.0842, 0.7473], ["O", 0.1064, 0.8438, 0.2133], ["Dy", 0.3009, 0.3848, 0.1801], ["N", 0.8224, 0.1858, 0.8489], ["Sc", 0.9687, 0.9665, 0.1203], ["O", 0.8156, 0.8149, 0.2164], ["N", 0.3701, 0.406, 0.4207], ["O", 0.9799, 0.9396, 0.5124], ["Sc", 0.8837, 0.1036, 0.4533], ["Sc", 0.33, 0.4281, 0.8937], ["O", 0.0993, 0.7368, 0.454], ["Sc", 0.5541, 0.5885, 0.7952], ["N", 0.6835, 0.6916, 0.662], ["N", 0.0807, 0.9551, 0.7587]]}, "run_times": ["r²SCAN and HSE06 on the channel's crystal in our DFT code (4 atoms): 11 s on 16 vCPUs (Intel Xeon).", "melt, quench and vibrations of the glass with PET-MAD, 6 runs (106 atoms): 1,124 to 1,541 s each on 4 vCPUs (AMD EPYC, Intel Xeon).", "r²SCAN relaxation of the glass in our DFT code, 6 runs (106 atoms): 292 to 595 s each on 16 vCPUs (Intel Xeon).", "levels of the glass in our DFT code, once with HSE06 and twice with dielectric-dependent PBE0, 6 runs (106 atoms): 327 to 682 s each on 16 vCPUs (Intel Xeon).", "melt and quench of the insulator on the channel with PET-MAD, 10 runs (291 atoms): 860 to 1,630 s each on 16 vCPUs (AMD EPYC, Intel Xeon).", "r²SCAN relaxation of the stack in our DFT code, 10 runs (381 atoms): 470 to 1,633 s each on 16 vCPUs (Intel Xeon)."]}